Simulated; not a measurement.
{"formula": "Mg2In3Sn", "space_group": "Fmmm", "property": "Mössbauer parameters", "of": {"nucleus": "119Sn"}, "method": {"name": "r²SCAN", "program": "dft", "known_error": "In our tests its isomer shifts missed 27 measured ones by 0.12 mm/s on average, and its splittings were typically a quarter off, and too large for tin(II)."}, "notes": ["The parameters are for atoms at rest. Velocities are for the γ ray of 23.87 keV. The splitting has the sign of eQVzz, for the excited level's tabulated quadrupole moment Q of −132 mb (Stone, IAEA, INDC(NDS)-0833, 2021).", "The isomer shift is against CaSnO₃ or SnO₂, from the density at the nucleus by a straight line that is fitted to the measured shifts of 27 sites. How well it ranks similar crystals hasn't been tested.", "Spin–orbit coupling is left out, which can move the gradients at and beside In and Sn. In our tests it moved some heavy elements' by next to nothing, and Bi's in Bi₂Se₃ by over half."], "values": {"sites": {"Sn": {"isomer_shift_mm_per_s": 2.38, "quadrupole_splitting_mm_per_s": 0.29, "Vzz_1e21_V_per_m2": -3.19, "asymmetry": 0.79, "Vzz_axis": "along c"}}}, "structure": {"cell": {"a": 6.417, "b": 6.793, "c": 26.817}, "sites": [["Mg", "8f", 0.25, 0.25, 0.25], ["Mg", "8g", 0.2496, 0, 0], ["In", "8i", 0, 0, 0.1707], ["In", "16m", 0, 0.2455, 0.4231], ["Sn", "8i", 0, 0, 0.3249]], "relaxed_in": "r²SCAN", "starting_structure": "a calculated one from the Alexandria database"}, "ground_state": {"method": "r²SCAN", "program": "dft", "energy_above_hull_meV_per_atom": 44, "magnetic_order": "none"}, "notes_on_the_results": {"notes": ["At Sn, a coarser mesh of k-points changes the quadrupole splitting by 0.04 mm/s.", "By Löwdin's projections, Sn's valence shell holds 1.56 s and 2.97 p electrons, of which the p orbital along the axis of Vzz holds 1.05 electrons, and the two across it 0.96 each on average. These counts move charge from anions to cations, so they compare only between sites with like neighbours, and to about 0.03 electron. In our tests an imbalance of under 0.2 electron followed the gradient poorly. In a few test crystals an s electron was worth about +3.6 mm/s of shift, and a p electron −0.4."]}, "run_times": {"this_property": ["r²SCAN single point with electric field gradients, 2 runs (12 atoms): 8 s (351 k-points) and 18 s (675 k-points) on 16 vCPUs (AMD EPYC).", "r²SCAN single point (12 atoms, 351 k-points): 18 s on 16 vCPUs (AMD EPYC).", "Together these used 12 vCPU-minutes."]}}